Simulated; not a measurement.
{"material": "amorphous As₃₀Ge₁₈Te₅₂", "nominal_atomic_percent": {"As": 30.0, "Ge": 18.0, "Te": 52.0}, "how_its_cells_were_made": "A learned potential (a NEP) cooled 6 melts of about 100 atoms (starting temperature 1200 K) at 0.7 K/ps, under 0.3 GPa, and another, PET-MAD, annealed them. VASP, in r²SCAN+rVV10 without spin, then relaxed each glass's atoms and volume at 0 K. The melts were cooled under a load, which was chosen to bring six trial glasses near their measured densities. So fast a quench leaves more disorder than a real glass has, and the composition may really crystallise or unmix.", "cell": "Number 6 of 6. One cell's values scatter about the glass's.", "atoms_in_the_cell": {"As": 30, "Ge": 18, "Te": 52}, "structure": {"method": "A learned potential's quench, last relaxed in r²SCAN+rVV10 by our DFT code.", "cubic_cell_side_angstrom": 14.77, "positions_angstrom": {"As": [[14.64, 0.33, 5.84], [12.93, 2.95, 12.89], [14.03, 6.32, 12.79], [11.53, 10.23, 6.69], [10.66, 12.39, 5.94], [2.67, 1.35, 7.16], [5.06, 1.92, 7.66], [4.16, 8.44, 0.78], [8.09, 7.77, 2.36], [5.58, 10.63, 9.82], [12.28, 6.73, 6.8], [14.58, 8.17, 5.01], [3.63, 9.17, 9.27], [12.75, 0.38, 4.19], [14.63, 3.08, 14.69], [14.01, 0.45, 2.08], [7.33, 3.2, 14.06], [0.12, 12.62, 5.88], [12.91, 1.0, 7.48], [14.32, 12.28, 12.49], [6.92, 5.98, 3.72], [2.77, 3.65, 10.82], [11.46, 12.82, 9.96], [8.6, 11.88, 2.42], [9.6, 6.25, 1.05], [13.16, 4.61, 5.73], [0.34, 5.49, 0.14], [8.68, 13.13, 12.6], [13.19, 5.9, 1.7], [5.32, 14.74, 10.54]], "Ge": [[7.89, 5.65, 14.08], [1.79, 0.3, 9.26], [3.24, 5.38, 6.15], [10.64, 8.14, 14.59], [1.69, 7.52, 6.52], [7.49, 12.77, 6.63], [4.52, 12.76, 9.17], [8.44, 3.3, 8.15], [13.81, 12.94, 1.1], [6.19, 13.33, 12.4], [10.29, 6.53, 5.38], [2.5, 6.03, 10.06], [12.72, 12.75, 4.66], [4.86, 3.66, 9.43], [3.15, 7.43, 2.9], [6.65, 11.76, 0.86], [11.14, 14.0, 7.79], [14.35, 5.96, 3.93]], "Te": [[4.71, 6.16, 8.57], [1.64, 9.87, 10.91], [3.72, 2.26, 14.55], [4.87, 13.34, 6.7], [12.69, 11.14, 2.64], [0.38, 6.81, 8.68], [1.92, 12.5, 8.98], [14.06, 0.71, 9.84], [1.27, 9.23, 3.14], [7.93, 5.95, 6.25], [4.7, 2.85, 2.25], [5.03, 7.55, 4.76], [8.87, 0.61, 7.63], [11.63, 5.2, 13.05], [13.23, 8.64, 0.08], [1.48, 3.65, 7.51], [2.82, 9.88, 6.9], [9.77, 14.07, 1.51], [9.46, 0.42, 4.1], [2.03, 5.02, 3.44], [3.01, 0.48, 11.61], [7.49, 2.82, 1.88], [7.13, 3.45, 10.64], [9.77, 2.24, 13.8], [10.94, 3.39, 8.99], [12.81, 10.86, 8.92], [1.74, 12.67, 3.73], [11.33, 6.1, 9.15], [4.74, 11.12, 12.29], [12.41, 13.59, 13.77], [10.93, 4.18, 4.4], [4.95, 10.4, 2.35], [1.72, 0.53, 2.92], [9.33, 0.68, 11.55], [5.23, 3.49, 5.64], [8.23, 6.32, 11.58], [13.36, 9.81, 12.3], [10.15, 8.41, 12.04], [7.05, 13.79, 4.12], [7.19, 10.04, 6.4], [1.13, 12.11, 14.58], [14.5, 4.19, 11.23], [9.36, 9.39, 7.94], [2.49, 7.52, 12.25], [5.7, 6.28, 0.82], [5.65, 14.07, 0.07], [12.87, 3.27, 1.89], [9.96, 10.65, 0.26], [7.46, 10.18, 13.69], [9.03, 11.83, 10.3], [3.95, 4.62, 12.98], [10.25, 8.53, 3.74]]}}, "density": {"method": "The volume that VASP's r²SCAN+rVV10 gave after the learned potential's quench.", "known_error": "It was about 4% under the measured density in 32 chalcogenide glasses and films.", "g_per_cm3": 5.25}, "thermal_conductivity": {"method": "Calculated by the harmonic theory of Allen and Feldman, in r²SCAN+rVV10 without spin, by our plane-wave PAW DFT code. That relaxed the cell's atoms again at its volume, to 0.003 eV/Å, and found its force constants by perturbation theory, at 300 eV and Γ. They were interpolated to 4×4×4 wavevectors. The long-ranged forces of the Born charges are left out in this cell, where the filled and empty levels at that k-point, which may be a defect's, lie within 0.5 eV, and the levels there are smeared by 0.05 eV. A mode's diffusivity sums its couplings to the others by the heat flux, and we gave that sum's delta function a Gaussian's standard deviation of 0.33 meV, which is four spacings of the lower half of the modes. The modes have Bose–Einstein statistics, and the structure is frozen at every temperature. Anharmonicity, the long free paths of sound waves, any electrons' heat and a film's interfaces are left out.", "known_error": "It usually reads low, and it failed its check on changes. For about 35 chalcogenide glasses and films at room temperature, it gave a median of about 0.75 of the measured value, and 0.6 to 1.15 for eight in ten. Most bulk selenides read about 0.7, as did Ge₂Sb₂Te₅, the best-measured film, while one laboratory's films and two Te-rich glasses mostly read high. It followed the changes among bulk Ge–Ga–Se glasses, but among like tellurides it did worse than assuming none. Other temperatures are unchecked, and many such glasses soften or crystallise below 600 K.", "at_300_k_w_per_m_k": 0.121, "along_x_y_and_z_at_300_k_w_per_m_k": [0.112, 0.119, 0.133], "by_temperature_w_per_m_k": {"100 K": 0.113, "150 K": 0.118, "200 K": 0.12, "250 K": 0.121, "300 K": 0.121, "400 K": 0.122, "500 K": 0.122, "600 K": 0.122}}, "run_times": ["r²SCAN+rVV10 relaxation, perturbation theory and Allen–Feldman sums in our DFT code (100 atoms): 1,039 s on 16 vCPUs (AMD EPYC)."]}